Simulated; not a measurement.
{"step": "H2O* → OH* + H*", "covered_by": "PF3*, 3 in the cell, or 2.9 a nm²", "face": "Ru(0001)", "about": "Part of a network of reactions for the thermal atomic layer deposition of Ru on itself. The slab was cut from the crystal at rev-vdW-DF2's lattice (a = 2.711, c = 4.276 Å), and is 6.4 Å thick, with its lowest 50% of atoms held. In rev-vdW-DF2's tests of this slab with Cl, CO and an adatom, a finer k-mesh than the energies' moved an energy of adsorption by up to 0.01 eV (0.5%), a wider cell (where the site was the same) by 0.01 eV (0.6%), and more held layers by 0.07 eV (3.3%), where the percentages are of those energies' mean size.", "method": "Plane-wave PAW DFT in our DFT code. rev-vdW-DF2 made the structures and vibrations, from starts that learned potentials proposed, and r²SCAN+rVV10, optB88-vdW and RPBE are single points on those structures. optB88-vdW is close kin to rev-vdW-DF2, so their agreement shows little. RPBE has no dispersion, so it binds large fragments too weakly, to the slab and to each other. A star marks what is adsorbed. Energies are electronic, with no zero-point energy unless they say so. PET-MAD ran with D3 dispersion. The slab is Ru64, with its lowest 32 atoms held, in a cell of 1.02 nm² by 22.5 Å, with a dipole correction. Its k-mesh is 2×2 shifted for structures and 3×3 shifted for energies, which are extrapolated from a Gaussian smearing of 0.2 eV. Each energy had a search for lower electronic states. rev-vdW-DF2's also tested for a magnet, and the other methods have spin only where it found one. In a bond or a structure the slab's atoms are marked (s) and the layer's (l), and z is from the slab's highest atom under the layer alone. Atoms count as bonded within 1.22 times the sum of their covalent radii plus 0.1 Å, and hollows of different stacking aren't told apart. Wavenumbers are with the slab held still, so by the reduced mass the stretch of a bond to one of its atoms is too low, by up to about half where that atom is much the lighter. The layer is held still too, so the stretch of a heavy atom's bond to one of its light atoms can be several times too low. The layer's copies are spectators, and whatever the equation names is added to them. Every structure has that same count, which stay whole on the slab but are arranged anew, and its energy is taken against the layer alone, as its own search arranged it, which needn't be the lowest way. What is added can squeeze the spectators into the rest of a small cell, which can cost more than on a wide face at this coverage. Only a metal atom that is added, bare or in a complex, may bond to spectators, and not if one of its ligands is their like. Any other bond to one counts as another species, and so as another step. Whether such a layer would form, or last at a process's temperature, isn't tested here. Each reactant and product is at its lowest found, in a cell of its own with the whole layer.", "the_layer_alone_in_rev-vdW-DF2": {"copies_by_their_bonds": {"P to 1 Ru": 3}}, "search": "The learned potential PET-MAD began 18 scans and 40 guesses with the bonds half made, tried tops in 64 further arrangements of the spectators, and refined the lowest. DFT tried 3 of its lowest paths, and a lower one may exist. Moves between sites, of the spectators too, are taken to be faster than the step.", "known_errors": ["Against 15 barriers of small molecules on Ru, Rh, Ir and NiAl, derived from measurements (three are those of functionals that match molecular beams, one of them RPBE), the mean absolute error was 0.41 eV (46% of the mean size) in rev-vdW-DF2, 0.50 (55%) in r²SCAN+rVV10, 0.35 (39%) in optB88-vdW and 0.16 (18%) in RPBE. On average rev-vdW-DF2 put the 7 from the gas 0.56 eV (77%) too low, the 5 splittings on the surface 0.29 eV (31%) too low and the 3 recombinations 0.28 eV (22%) too high. In rev-vdW-DF2, 29 differences between them of over 0.2 eV (0.87 on average) were 58% off, and 86% had the right sign. So rev-vdW-DF2 missed our pass mark (0.2 eV and 25%, with differences under 50% off and 85% right in sign). RPBE met it. Trends between faces are barely tested. No measured case had a halogen, a precursor or a large ligand, or was on Mo or a silicide.", "That check is of clean faces. Among spectators only two values were checked, water's binding among O on Ru and CO's barrier to burning among O on Rh (with 0.44 of a layer, against the measured 0.5), and the mean absolute error was 0.18 eV (20% of the mean size) in rev-vdW-DF2, 0.33 (37%) in r²SCAN+rVV10, 0.18 (21%) in optB88-vdW and 0.27 (30%) in RPBE. These are too few for a pass.", "A lower arrangement may exist. A fragment that is no step's reactant has seldom had such a start.", "Of 161 random states and tops on covered faces, a search twice as long from another seed found one lower by over 0.1 eV for 29 (18%), by 1.12 eV at most, and only a higher one for 25. It found one for 1 of the 2 that had none.", "In 14 random cases with no spin in the narrower cells, VASP's r²SCAN+rVV10 gave the saddles' heights over their two ends within 0.008 eV of this program's on average (1.0% of their mean size), and 0.04 eV at worst."], "outcome": "The top is a saddle that was converged on DFT's forces, with a negative curvature along its mode. DFT relaxations from its two sides gave the structures before and after it. Those could stop at 0.05 eV/Å, so either may be a shelf and no true minimum.", "top_above_the_reactants_eV": {"covered": {"rev-vdW-DF2": 0.92, "r²SCAN+rVV10": 0.94, "optB88-vdW": 0.97, "RPBE": 1.11, "range": "0.19 eV, 19% of their mean size (0.05 eV without RPBE)"}, "clean": {"rev-vdW-DF2": 0.81, "r²SCAN+rVV10": 0.87, "optB88-vdW": 0.84, "RPBE": 0.89}}, "top_above_the_free_molecule_eV": {"covered": {"rev-vdW-DF2": 0.18, "r²SCAN+rVV10": 0.08, "optB88-vdW": 0.21, "RPBE": 0.83, "range": "0.75 eV, 231% of their mean size (0.13 eV without RPBE)", "signs": "agree"}, "clean": {"rev-vdW-DF2": 0.2, "r²SCAN+rVV10": 0.12, "optB88-vdW": 0.23, "RPBE": 0.72}}, "top_above_the_products_eV": {"covered": {"rev-vdW-DF2": 1.29, "r²SCAN+rVV10": 1.4, "optB88-vdW": 1.29, "RPBE": 1.22, "range": "0.18 eV, 14% of their mean size (0.11 eV without RPBE)"}, "clean": {"rev-vdW-DF2": 1.34, "r²SCAN+rVV10": 1.49, "optB88-vdW": 1.33, "RPBE": 1.17}}, "reaction_energy_eV": {"covered": {"rev-vdW-DF2": -0.37, "r²SCAN+rVV10": -0.45, "optB88-vdW": -0.32, "RPBE": -0.11, "range": "0.34 eV, 109% of their mean size (0.13 eV without RPBE)", "signs": "agree"}, "clean": {"rev-vdW-DF2": -0.53, "r²SCAN+rVV10": -0.62, "optB88-vdW": -0.49, "RPBE": -0.28}}, "rise_of_the_top_from_the_clean_face_eV": {"rev-vdW-DF2": -0.02, "r²SCAN+rVV10": -0.04, "optB88-vdW": -0.02, "RPBE": 0.11, "range": "0.15 eV, of values near zero (0.02 eV without RPBE)", "signs": "differ, but only by RPBE's"}, "rates": {"about": "By transition-state theory, at kT/h over the highest in free energy of the top and the two sides, with no tunnelling, diffusion or count of equivalent paths. Where two fragments meet, a constant is per site, and is to be multiplied by both coverages. The adsorbate's atoms vibrate harmonically on a rigid slab, with imaginary modes and those under 50 cm⁻¹ raised to that, which understates the entropy of what is loosely bound. They leave out the layer's own vibrations and the entropy of its arrangements.", "°C": [200, 300, 400], "forward": {"rev-vdW-DF2_zero_point_change_to_the_top_eV": -0.21, "rev-vdW-DF2_prefactor_over_the_top_at_300_°C_per_s": "1.6e+12", "log10_rate_constant_per_s": {"rev-vdW-DF2": [4.6, 5.9, 6.9], "r²SCAN+rVV10": [4.3, 5.7, 6.7], "optB88-vdW": [4.1, 5.5, 6.5], "RPBE": [2.5, 4.2, 5.5], "range": [2.1, 1.7, 1.4], "range_without_RPBE": [0.5, 0.4, 0.4]}}, "backward": {"rev-vdW-DF2_zero_point_change_to_the_top_eV": -0.07, "rev-vdW-DF2_prefactor_over_the_top_at_300_°C_per_s": "1.7e+13", "log10_rate_constant_per_s": {"rev-vdW-DF2": [0.1, 2.5, 4.1], "r²SCAN+rVV10": [-1.0, 1.5, 3.3], "optB88-vdW": [0.1, 2.5, 4.1], "RPBE": [0.9, 3.1, 4.7], "range": [1.9, 1.6, 1.4], "range_without_RPBE": [1.1, 1.0, 0.8]}}, "from_the_gas": {"about": "Of an ideal gas that is trapped at every collision, and then either leaves or takes this step, on 15 sites a nm². It assumes a free way to where the path begins, which may be a ready hole in the layer, so the real chance may be orders of magnitude lower.", "collisions_per_site_and_s_at_10_Pa": [19000.0, 17000.0, 16000.0], "log10_chance_per_collision_if_the_way_in_is_free": {"rev-vdW-DF2": [-3.6, -3.4, -3.2], "r²SCAN+rVV10": [-2.5, -2.5, -2.5], "optB88-vdW": [-3.8, -3.6, -3.4], "RPBE": [-10.5, -9.1, -8.1], "range": [8.0, 6.6, 5.6], "range_without_RPBE": [1.3, 1.1, 0.9]}}}, "in_rev-vdW-DF2": {"apart": {"H2O*": "O to 1 Ru", "H*": "H to 3 Ru", "OH*": "O to 3 Ru"}, "along_the_path": {"before": {"eV_against_the_top_on_the_structures_mesh": -0.85, "parting_O1–H3_Å": 0.98, "bonded": "O to 1 Ru"}, "top": {"eV_against_the_top_on_the_structures_mesh": 0.0, "parting_O1–H3_Å": 1.45, "bonded": "O to 1 Ru; H to 2 Ru"}, "after": {"eV_against_the_top_on_the_structures_mesh": -1.27, "parting_O1–H3_Å": 4.14, "bonded": "O to 3 Ru; H to 3 Ru"}}, "at_the_top": {"bonds_to_the_slab_Å": {"O1–Ru(s)": [2.09], "H3–Ru(s)": [1.94, 1.98]}, "own_bonds_Å": {"O1–H2": 0.98}, "bader_charge_e": -0.32, "bader_charges_e": {"O1": -0.98, "H2": 0.56, "H3": 0.1}, "work_function_eV": {"the_layer_alone": 5.68, "with_it": 5.62}, "wavenumbers_cm-1": "1149i 145 161 410 469 695 766 840 3573", "to_the_nearest_spectators_Å": ["H2–F(l) 2.22", "H3–F(l) 3.24", "O1–P(l) 3.28"], "structure_Å": "O1 0.00 0.00 1.93; H2 0.88 0.06 2.35; H3 0.01 -1.26 1.21; Ru(s) 0.00 0.59 -0.08; Ru(s) 1.33 -1.80 -0.10; Ru(s) -1.38 -1.78 -0.10; F(l) 2.88 -0.72 2.93; F(l) -1.51 -3.48 3.00; P(l) -1.58 2.86 2.19"}}, "doubts": ["The barrier to getting through the layer from the gas has no estimate here, and may be what limits this step."], "run_times": ["a search for a fragment's layers with the learned potential PET-MAD (96 atoms): 1,696 s on 16 vCPUs (AMD EPYC).", "anneals by molecular dynamics, and relaxations with a learned potential, and not DFT (76 atoms): 89 s on one shared H100.", "relaxations with a learned potential, and not DFT (76 atoms): 2 s on one shared H100.", "rev-vdW-DF2 relaxation of a slab in our DFT code, 4 runs (76 atoms): 71 to 138 s each on 16 vCPUs (AMD EPYC).", "rev-vdW-DF2 single point on a slab in our DFT code, with a search for lower electronic states, 3 runs (76 to 79 atoms): 54 to 733 s each on 16 vCPUs (AMD EPYC, Intel Xeon).", "a search for a fragment's poses with the learned potential PET-MAD (67 atoms): 61 s on 16 vCPUs (AMD EPYC).", "a search for a step's saddles with the learned potential PET-MAD, 2 runs (67 to 79 atoms): 296 to 1,126 s each on 16 vCPUs (AMD EPYC).", "a search for a fragment's poses among spectators with the learned potential PET-MAD (79 atoms): 509 s on 16 vCPUs (Intel Xeon).", "rev-vdW-DF2 search for a saddle and its ends in our DFT code, with the learned potential PET-MAD choosing the steps (79 atoms): 753 s on 16 vCPUs (AMD EPYC).", "r²SCAN+rVV10 single point on a slab in our DFT code, with a search for lower electronic states, 2 runs (76 to 79 atoms): 126 to 269 s each on 16 vCPUs (AMD EPYC, Intel Xeon).", "optB88-vdW single point on a slab in our DFT code, with a search for lower electronic states, 2 runs (76 to 79 atoms): 47 to 87 s each on 16 vCPUs (AMD EPYC, Intel Xeon).", "RPBE single point on a slab in our DFT code, with a search for lower electronic states, 2 runs (76 to 79 atoms): 32 to 122 s each on 16 vCPUs (AMD EPYC, Intel Xeon).", "rev-vdW-DF2 force constants of an adsorbate by finite differences in our DFT code (79 atoms): 674 s on 16 vCPUs (Intel Xeon)."]}